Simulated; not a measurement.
{"formula": "Li3Dy2ErSe6", "space_group": "C2/m", "property": "effective masses", "method": {"name": "r²SCAN without spin–orbit coupling or phonons, as the bare bands' conductivity masses, averaged over each edge's carriers at 300 K", "program": "Our DFT code and BoltzTraP2 26.3.1", "known_error": "We have no test with 4f electrons in the core, and in our tests against HSE06 with spin–orbit coupling, r²SCAN's mean masses were 8% off for the electrons of 12 semiconductors and 13% off for the holes of nine, which were mostly too light."}, "notes": ["A carrier's mass is the harmonic mean over directions.", "The distance to the next band is the least at one k-point, among the states within 0.1 eV of the edge.", "Real 4f levels, which are left out, can lie within the gap, and then take the place of a band edge.", "Coordinates of k are in the reciprocal axes of the conventional cell.", "The remaining notes are on the crystal's structure and ground state.", "Dy and Er are calculated as trivalent, with their 4f electrons held in the core, so those moments and levels are left out. Their PAW files are pslibrary's, regenerated with an added f projector that was set by agreement with VASP.", "The gap in r²SCAN is typically 20 to 30% too narrow, by our tests."], "values": {"electron_mass_mₑ": 0.44, "electron_masses_by_direction_mₑ": {"along b": 0.4, "along a": 0.41, "normal to the ab plane": 0.54}, "electron_density_of_states_mass_mₑ": 1.1, "effective_density_of_conduction_states_at_300_K_per_cm3": 3.1e+19, "conduction_bottom_at": "zone-boundary point k = (0, 1, 0)", "distance_to_the_next_conduction_band_eV": 0.57, "hole_mass_mₑ": 0.77, "hole_masses_by_direction_mₑ": {"normal to the ab plane": 0.36, "along a": 1.8, "along b": 1.8}, "hole_density_of_states_mass_mₑ": 2.2, "effective_density_of_valence_states_at_300_K_per_cm3": 8e+19, "valence_top_at": "near k = (0.12, 0.15, −0.03)", "distance_to_the_next_valence_band_eV": 0.0}, "structure": {"cell": {"a": 7.001, "b": 12.125, "c": 6.891, "beta": 109.79}, "sites": [["Li", "2a", 0, 0, 0], ["Li", "4g", 0, 0.3342, 0], ["Dy", "4h", 0, 0.1668, 0.5], ["Er", "2d", 0, 0.5, 0.5], ["Se", "4i", 0.2523, 0, 0.7504], ["Se", "8j", 0.2492, 0.3344, 0.7508]], "relaxed_in": "r²SCAN", "starting_structure": "a calculated one from the Alexandria database"}, "ground_state": {"method": "r²SCAN", "program": "our DFT code", "energy_above_hull_meV_per_atom": 0, "magnetic_order_without_4f_moments": "none"}, "run_times": {"this_property": ["Our DFT code, r²SCAN single point with band energies, 6 runs (12 atoms, 36 k-points): from 8 s (bands at 136 k-points) to 32 s (bands at 320 k-points) on 16 vCPUs, summing to 1.9 min.", "Our DFT code, r²SCAN single point with band energies (12 atoms, 36 k-points, bands at 1 k-point): 12 s on 4 vCPUs (Intel Xeon).", "BoltzTraP2, band interpolation and Boltzmann transport (12 atoms, 5 bands, 716 irreducible k-points): 24 s on 4 vCPUs (AMD EPYC).", "Together these used 33 vCPU-minutes."]}}